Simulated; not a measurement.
{"material": "amorphous B₄₄Ge₃₆Si₂₀ oxide", "nominal_atomic_percent": {"B": 15.83, "Ge": 12.95, "O": 64.03, "Si": 7.19}, "how_its_cells_were_made": "The learned potential PET-MAD-S 1.6 cooled 6 melts of about 100 atoms (starting temperature 3400 to 4000 K) at 94 to 110 K/ps, with its pressure corrected to DFT's, to 45% of their starting temperature, and then to 300 K in a few ps. VASP, in r²SCAN+rVV10 without spin, then relaxed each glass's atoms and volume at 0 K. Springs kept the hot anions from pairing. So fast a quench leaves more disorder than a real glass has, and the composition may really crystallise or unmix.", "cells": 6, "density": {"method": "The volume that VASP's r²SCAN+rVV10 gave after the learned potential's quench.", "known_error": "It was 4% from the measured density (root mean square) in 45 oxide glasses and dense films.", "g_per_cm3": 2.68}, "thermal_conductivity": {"method": "Calculated by the harmonic theory of Allen and Feldman, in r²SCAN+rVV10 without spin, by our plane-wave PAW DFT code. That relaxed each cell's atoms again at its volume, to 0.003 eV/Å, and found its force constants by perturbation theory, at 500 eV and Γ. They were interpolated to 4×4×4 wavevectors, with the long-ranged forces of the Born charges. A mode's diffusivity sums its couplings to the others by the heat flux, and we gave that sum's delta function a Gaussian's standard deviation of 1.6 to 1.7 meV, which is four spacings of the lower half of the modes. The modes have Bose–Einstein statistics, and the structure is frozen at every temperature. Anharmonicity, the long free paths of sound waves, any electrons' heat and a film's interfaces are left out.", "known_error": "It usually reads low, and it failed its check on films. For about 55 bulk oxide glasses at room temperature, it gave a median 0.8 of the measured value, and 0.65 to 1.1 for eight in ten. About a quarter of those were measured as diffusivities, which we multiplied by our own heat capacities. For 19 oxide and nitride films the median was 0.8 too, but that range was 0.5 to 1.6, and it predicted the changes between one laboratory's films no better than assuming none. In–Zn and In–Ga–Zn oxides read 0.45 to 0.75, and no oxide of Hf or Zr could be checked. Other temperatures are nearly unchecked, and the cold values can be much lower still, as Si₃N₄'s was at 100 K.", "numerical_tests": "In tests on three to fourteen oxide cells each, other k-points, a higher cutoff or HSE06 moved the value at 300 K by under 2%. Twice the atoms moved Al₂O₃'s by 2%, and SiO₂'s by −1 ± 8%. VASP's force constants, with our own sum, agreed within 3% in two cells.", "cautions": ["Some of these results are doubtful; see the notes after them."], "at_300_k_w_per_m_k": 0.499, "its_standard_error_over_the_cells": 0.01, "by_cell_at_300_k_w_per_m_k": {"1": 0.503, "2": 0.531, "3": 0.448, "4": 0.536, "5": 0.493, "6": 0.48}, "thermal_diffusivity_at_300_k_mm2_per_s": 0.293, "by_temperature_w_per_m_k": {"100 K": 0.306, "150 K": 0.385, "200 K": 0.435, "250 K": 0.471, "300 K": 0.499, "400 K": 0.54, "500 K": 0.569, "600 K": 0.589}, "notes_on_the_results": {"cautions": ["In cell 4, some interpolated modes away from Γ are imaginary, and are left out."]}}, "minimum_thermal_conductivity": {"method": "Cahill and Pohl's formula, for comparison, with the speeds of sound from Voigt's averages of VASP's r²SCAN+rVV10 elastic constants. For those a learned potential proposed how the ions follow a strain.", "known_error": "For about 75 oxides and nitrides, the value at 300 K was a median 1.0 times the measured one, and 0.7 to 1.6 for eight in ten. Such cells' Young's moduli average about a fifth under the measured ones, so the speeds are probably a tenth low.", "longitudinal_and_transverse_speeds_km_per_s": [3.99, 2.37], "at_300_k_w_per_m_k": 0.76, "at_high_temperature_w_per_m_k": 0.82}, "thermodynamics": {"method": "Our harmonic sums over the same r²SCAN+rVV10 modes of our DFT code, at constant volume.", "known_error": "They weren't checked against measurements. They leave out anharmonicity, expansion, the glass transition and the configurational entropy.", "heat_capacity_j_per_g_k": {"100 K": 0.26, "150 K": 0.378, "200 K": 0.478, "250 K": 0.563, "300 K": 0.636, "400 K": 0.748, "500 K": 0.827, "600 K": 0.883}, "vibrational_entropy_at_300_k_j_per_k_and_mole_of_atoms": 15.7, "zero_point_energy_mev_per_atom": 105.0}, "vibrations": {"method": "Our sums over the same harmonic r²SCAN+rVV10 modes and Allen–Feldman diffusivities of our DFT code, with the cells pooled. A participation ratio is 1 where all atoms share a mode's energy equally.", "known_error": "They weren't checked against measurements. In four cells of various glasses, VASP's wavenumbers agreed within about 5 cm⁻¹ (root mean square). So small a cell describes the lowest band poorly, and overstates a localised mode's participation ratio.", "columns": ["per cent of the modes", "their mean diffusivity in mm²/s", "per cent of the conductivity at 300 K", "their mean participation ratio at Γ", "per cent of the infrared intensity at Γ, by the Born charges of every cell"], "by_wavenumber_per_cm": {"0 to 100": [8.7, 0.606, 30.1, 0.42, 0.1], "100 to 200": [13.4, 0.423, 31.2, 0.4, 0.6], "200 to 300": [12.6, 0.291, 18.8, 0.37, 2.8], "300 to 400": [8.7, 0.195, 7.8, 0.31, 2.6], "400 to 500": [7.0, 0.12, 3.3, 0.24, 2.8], "500 to 600": [7.2, 0.108, 2.6, 0.22, 3.3], "600 to 700": [9.3, 0.103, 2.6, 0.19, 4.9], "700 to 800": [6.1, 0.068, 0.9, 0.14, 4.7], "800 to 900": [5.2, 0.094, 0.8, 0.12, 9.0], "900 to 1000": [4.7, 0.098, 0.6, 0.11, 9.5], "1000 to 1100": [4.2, 0.109, 0.4, 0.1, 9.7], "1100 to 1200": [2.7, 0.054, 0.1, 0.07, 4.7], "1200 to 1300": [2.4, 0.152, 0.2, 0.09, 15.2], "1300 to 1400": [4.9, 0.254, 0.5, 0.12, 21.1], "1400 to 1500": [2.6, 0.249, 0.2, 0.1, 8.5], "1500 to 1600": [0.3, 0.068, 0.0, 0.04, 0.5]}}, "dielectric_response": {"method": "Perturbation theory in r²SCAN+rVV10 by our DFT code, on a shifted 2×2×2 mesh, with the ions' part from the harmonic modes at Γ. One soft mode can dominate that part in a cell, so these are medians over every cell.", "known_error": "These weren't themselves checked against measurements. In 356 oxide cells both constants were a median 2% above those of a method in VASP, whose static constant erred by about 25% against measured oxides. That one was 1.6 to 1.8 times too high for five of nine films with much La or Zr, and only 0.4 to 0.6 of the four highest measured constants, those of Nb₂O₅, SrTa₂O₆, LaLuO₃ and a bismuth borate.", "electronic_dielectric_constant": 2.3, "static_dielectric_constant": 4.25, "mean_born_charges_e": {"B": 2.23, "Ge": 3.14, "O": -1.56, "Si": 3.29}}, "run_times": ["r²SCAN+rVV10 relaxation, perturbation theory with a field and Allen–Feldman sums in our DFT code, 6 runs (100 to 103 atoms): 487 to 697 s each on 16 vCPUs (AMD EPYC)."]}